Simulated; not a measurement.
{"layers_of": "F", "formula": "F", "series": "Only the coverage changes.", "face": "θ-CuAl₂(101)", "about": "Part of a network of reactions for the thermal atomic layer deposition of CuAl2 on itself. The slab was cut from the crystal at rev-vdW-DF2's lattice (a = 6.044, c = 4.870 Å), and is 6.3 Å thick, with its lowest 42% of atoms held and Al and Cu outermost. In rev-vdW-DF2 its surface energy is 20% above that of the lowest face that was tried, (001), at chemical potentials midway between those of the film's equilibria with its two neighbouring solids. In rev-vdW-DF2's tests of this slab with Cl, CO and an adatom, a finer k-mesh than the energies' moved an energy of adsorption by up to 0.03 eV (2.5%), a wider cell (where the site was the same) by 0.01 eV (1.1%), and more held layers by 0.11 eV (10.4%), where the percentages are of those energies' mean size. By rev-vdW-DF2's static energies this ending would take up more Al even at the film's Al-poor limit, so a lone fragment here binds to a face that would probably be partly covered. The film is taken to be this form of the crystal, though it may grow in another, or be amorphous.", "method": "Plane-wave PAW DFT in our DFT code. rev-vdW-DF2 made the structures and vibrations, from starts that learned potentials proposed, and r²SCAN+rVV10, optB88-vdW and RPBE are single points on those structures. optB88-vdW is close kin to rev-vdW-DF2, so their agreement shows little. RPBE has no dispersion, so it binds large fragments too weakly, to the slab and to each other. A star marks what is adsorbed. Energies are electronic, with no zero-point energy unless they say so. PET-MAD ran with D3 dispersion. The slab is Al48Cu24, with its lowest 30 atoms held, in a cell of 1.41 nm² by 22.5 Å, with a dipole correction. Its k-mesh is 2×2 shifted for structures and 3×3 shifted for energies, which are extrapolated from a Gaussian smearing of 0.2 eV. Each energy had a search for lower electronic states. rev-vdW-DF2's also tested for a magnet, and the other methods have spin only where it found one. Each layer is the lowest that was found with every copy whole and touching the slab, and with no atom of the slab over about 1.8 Å from its site. It has to repeat with the cell, so an order that doesn't fit is missed. Copies may not come within bonding distance, of about 1.25 single bonds, except by metal, Si or B atoms, or as bare P. Nothing here tests a layer against breaking up, or against a compound of the film.", "known_errors": ["Against 9 binding energies of H, O and small molecules on Ru, Rh and Ir, derived from measurements, the mean absolute error was 0.33 eV (29% of the mean size) in rev-vdW-DF2, 0.49 (43%) in r²SCAN+rVV10, 0.33 (29%) in optB88-vdW and 0.29 (25%) in RPBE. In rev-vdW-DF2, all of them were too strong. RPBE's error is mostly that of NH₃ and two alkanes, which it binds too weakly or not at all. In rev-vdW-DF2, 7 differences between them of over 0.2 eV (0.61 on average) were 25% off, and 100% had the right sign. So rev-vdW-DF2 missed our pass mark (0.2 eV and 25%, with differences under 50% off and 85% right in sign). Trends between faces are barely tested. No measured case had a halogen, a precursor or a large ligand, or was on Mo or a compound.", "Against the 7 densest layers seen in vacuum on Ru and Rh, the mean absolute error was 0.10 of a layer (17% of the mean size) in rev-vdW-DF2, 0.14 (23%) in r²SCAN+rVV10, 0.10 (17%) in optB88-vdW and 0.08 (14%) in RPBE. Ours end where one more molecule binds by under 30 kT, partly at assumed temperatures, and Cl's and Br's were 56% and 31% too dense in rev-vdW-DF2, though slow sticking may limit the measured ones. Against 2 measured falls of binding with coverage on Ru, the mean absolute error was 0.18 eV (41% of the mean size) in rev-vdW-DF2, 0.15 (34%) in r²SCAN+rVV10, 0.18 (40%) in optB88-vdW and 0.07 (16%) in RPBE. So rev-vdW-DF2 met our pass mark (20% in the layers, and 0.2 eV and 50% in the falls). No measured case was of a large ligand, or on Mo or a compound.", "For 42 random fragments and faces, a search twice as long from another seed differed by 0.010 eV a copy on average over 216 counts (4% of their mean change with coverage), and 0.24 at worst, where no atom of the slab had moved by over 0.8 Å. Where one had, it was 0.037 eV a copy on average over 69 counts (11% of their mean change with coverage), and 0.23 at worst.", "In 54 random cases with no spin in the narrower cells, VASP's r²SCAN+rVV10 gave the changes in a copy's mean energy with coverage within 0.011 eV of this program's on average (2.4% of their mean size), and 0.05 eV at worst."], "search": "At each count the learned potential PET-MAD began 64 to 96 relaxations, of ordered and random arrangements and of changes to the lowest. Another learned potential also ranked the lowest, with short anneals. DFT relaxed up to 7 of each count, and a lower one may exist.", "reaction": "½ F2(g) → F*", "how_to_read": "A further copy's energy is the mean for those added since the row before. Structures have z from the clean slab's highest atom. Only the last listed copy vibrates, with everything else still, and it needn't be a typical one.", "clean_face_in_rev-vdW-DF2": {"sides_Å": [[12.09, 0.0], [-3.02, 11.64]], "repeats_of_its_smallest_cell": 6, "work_function_eV": 4.6, "highest_atoms_Å": "Cu -0.02 5.92 -2.20; Cu 6.03 5.92 -2.20; Cu 3.01 2.04 -2.20; Cu 9.05 2.04 -2.20; Cu 9.05 9.81 -2.20; Cu 3.01 9.81 -2.20; Al 10.03 4.37 -1.84; Al 3.99 4.37 -1.84; Al 0.96 0.49 -1.84; Al 7.01 0.49 -1.84; Al 7.01 8.26 -1.84; Al 0.96 8.26 -1.84; Al 2.02 5.88 -0.70; Al 8.06 5.88 -0.70; Al 5.04 2.00 -0.70; Al 11.09 1.99 -0.70; Al -1.00 9.76 -0.70; Al 5.04 9.76 -0.70; Cu 0.02 4.31 -0.32; Cu 6.06 4.31 -0.31; Cu 3.04 0.43 -0.31; Cu 9.08 0.42 -0.32; Cu 9.08 8.19 -0.32; Cu 3.04 8.19 -0.32; Al 4.68 6.40 0.00; Al -1.36 6.40 0.00; Al 7.71 2.52 0.00; Al 1.66 2.52 0.00; Al 1.66 10.29 0.00; Al 7.71 10.28 0.00"}, "layers": [{"copies": 1, "per_nm²": 0.7, "each_further_copy_eV": {"rev-vdW-DF2": -4.26, "r²SCAN+rVV10": -4.51, "optB88-vdW": -4.34, "RPBE": -4.04, "range": "0.47 eV, 11% of their mean size (0.25 eV without RPBE)", "signs": "agree"}, "in_rev-vdW-DF2": {"copies_by_their_bonds": {"F to 1 Al": 1}, "bonds_to_the_slab_Å": {"F–Al": "1.69"}, "mean_bader_charge_e": -0.89, "work_function_eV": 4.8, "largest_move_of_a_slab_atom_Å": 0.23, "the_last_copy's_wavenumbers_cm-1": "63 96 555", "structure_Å": "F 5.37 6.05 1.44"}}, {"copies": 6, "per_nm²": 4.3, "each_further_copy_eV": {"rev-vdW-DF2": -4.19, "r²SCAN+rVV10": -4.43, "optB88-vdW": -4.27, "RPBE": -3.94, "range": "0.49 eV, 12% of their mean size (0.24 eV without RPBE)", "signs": "agree"}, "mean_of_all_copies_eV": {"rev-vdW-DF2": -4.2, "r²SCAN+rVV10": -4.44, "optB88-vdW": -4.28, "RPBE": -3.96}, "in_rev-vdW-DF2": {"copies_by_their_bonds": {"F to 1 Al": 5, "F to 2 Al": 1}, "bonds_to_the_slab_Å": {"F–Al": "1.69 to 1.91"}, "to_the_nearest_other_copy_Å": "2.78 to 4.78", "mean_bader_charge_e": -0.89, "work_function_eV": 5.54, "largest_move_of_a_slab_atom_Å": 0.57, "the_last_copy_is_bonded": "F to 1 Al", "the_last_copy's_wavenumbers_cm-1": "68 105 551", "structure_Å": "F 8.42 9.82 1.41; F -0.36 6.38 1.48; F 5.51 5.99 1.38; F 8.14 1.78 1.32; F 8.25 4.50 0.80; F 2.42 9.90 1.36"}}, {"copies": 9, "per_nm²": 6.4, "mean_of_all_copies_eV": {"rev-vdW-DF2": -4.25, "r²SCAN+rVV10": -4.48, "optB88-vdW": -4.35, "RPBE": -3.96}, "in_rev-vdW-DF2": {"copies_by_their_bonds": {"F to 2 Al": 5, "F to 1 Al": 4}, "bonds_to_the_slab_Å": {"F–Al": "1.68 to 1.90"}, "to_the_nearest_other_copy_Å": "2.68 to 4.11", "mean_bader_charge_e": -0.92, "work_function_eV": 5.29, "largest_move_of_a_slab_atom_Å": 0.89, "the_last_copy_is_bonded": "F to 1 Al", "the_last_copy's_wavenumbers_cm-1": "67 91 571", "structure_Å": "F 9.21 10.38 1.17; F -1.02 5.78 1.28; F 5.05 5.64 1.30; F -1.00 8.45 0.76; F 7.96 1.60 1.40; F 8.23 4.25 0.91; F 5.04 8.33 0.92; F 3.43 10.46 1.14; F 2.31 2.22 1.49"}}, {"copies": 12, "per_nm²": 8.5, "mean_of_all_copies_eV": {"rev-vdW-DF2": -4.22, "r²SCAN+rVV10": -4.44, "optB88-vdW": -4.31, "RPBE": -3.91}, "in_rev-vdW-DF2": {"copies_by_their_bonds": {"F to 1 Al": 6, "F to 2 Al": 6}, "bonds_to_the_slab_Å": {"F–Al": "1.69 to 1.93"}, "to_the_nearest_other_copy_Å": "2.53 to 2.78", "mean_bader_charge_e": -0.91, "work_function_eV": 5.54, "largest_move_of_a_slab_atom_Å": 0.86, "the_last_copy_is_bonded": "F to 2 Al", "the_last_copy's_wavenumbers_cm-1": "197 355 385", "structure_Å": "F 5.05 5.56 1.33; F -1.51 5.12 1.24; F 5.24 8.30 0.89; F 11.23 0.46 0.87; F 5.18 0.44 0.89; F 2.02 9.43 1.39; F 8.18 1.85 1.29; F 7.95 4.57 0.79; F -4.03 9.42 1.34; F 2.13 1.86 1.31; F 2.08 4.59 0.87; F 0.39 6.80 1.20"}}, {"copies": 18, "per_nm²": 12.8, "mean_of_all_copies_eV": {"rev-vdW-DF2": -4.24, "r²SCAN+rVV10": -4.48, "optB88-vdW": -4.36, "RPBE": -3.89}, "in_rev-vdW-DF2": {"copies_by_their_bonds": {"F to 2 Al": 11, "F to 1 Al": 5, "F to 1 Al and 1 Cu": 2}, "bonds_to_the_slab_Å": {"F–Al": "1.66 to 1.99", "F–Cu": "2.04 to 2.10"}, "to_the_nearest_other_copy_Å": "2.37 to 2.81", "copies_under_a_slab_atom": 2, "mean_bader_charge_e": -0.91, "work_function_eV": 5.85, "largest_move_of_a_slab_atom_Å": 1.68, "the_last_copy_is_bonded": "F to 1 Al", "the_last_copy's_wavenumbers_cm-1": "140 213 517", "structure_Å": "F 8.50 2.30 1.36; F -1.05 8.17 1.29; F 5.77 6.71 1.70; F -0.14 1.51 0.82; F 1.53 3.39 1.04; F 6.25 1.14 -0.44; F 10.40 -0.53 1.01; F -0.21 8.94 -0.79; F 8.07 8.55 2.59; F 3.54 5.26 1.88; F 5.87 9.27 1.39; F 1.79 1.14 2.80; F 0.92 9.74 1.43; F -2.45 10.16 1.18; F 3.44 10.69 1.24; F 7.97 5.11 1.76; F 9.21 4.44 -0.32; F -0.97 5.54 1.11"}}], "denser_layers": "With 21 copies DFT's relaxations left no such layer: one of the slab's atoms left its site (7 starts). So the last row is where the search ended, and a real layer may saturate before or after it.", "unevenness": "In rev-vdW-DF2 these counts lie above patches of a thinner and a denser layer: 6 (0.29 eV a cell), 12 (0.35 eV a cell). Either the copies gather into islands, or the denser layer rebuilds the face, or the cell or the search missed a lower arrangement.", "lower_structures": ["In rev-vdW-DF2, with 12 in the cell, a start in which one of the slab's atoms left its site ended 3.28 eV a cell lower, so that layer is at best metastable.", "In rev-vdW-DF2, with 18 in the cell, a start in which one of the slab's atoms left its site ended 0.22 eV a cell lower, so that layer is at best metastable."], "whether_the_methods_agree_on_further_copies": {"margin_eV": 0.05, "on_each_member's_sign": {"agree": 2, "disagree": 0}, "on_each_pair's_order": {"agree": 1, "disagree": 0}}, "doubts": ["Some of these results are doubtful; see the notes after them."], "notes_on_the_results": {"doubts": ["The layer of 15 has no energy. In DFT one of the slab's atoms left its site.", "With 9, 12, 18 in the cell, atoms of the slab move by up to 1.7 Å, which the listed structures don't show. So those energies include a lifting of atoms or a rebuilding of the face, which wasn't searched for itself. They can lie several eV a cell above the lowest, so no further copy's energy is listed between such a row and the next."]}, "run_times": ["a search for a fragment's layers with the learned potential PET-MAD (105 atoms): 5,182 s on 16 vCPUs (Intel Xeon).", "anneals by molecular dynamics, and relaxations with a learned potential, and not DFT, 10 runs (73 to 103 atoms): 70 to 155 s each on one shared H100.", "relaxations with a learned potential, and not DFT, 10 runs (73 to 103 atoms): 1 to 11 s each on one shared H100.", "rev-vdW-DF2 relaxation of a slab in our DFT code, 44 runs (72 to 103 atoms): 38 to 840 s each on 16 vCPUs (AMD EPYC, Intel Xeon).", "rev-vdW-DF2 single point on a slab in our DFT code, with a search for lower electronic states, 7 runs (72 to 90 atoms): 18 to 738 s each on 16 vCPUs (AMD EPYC, Intel Xeon).", "r²SCAN+rVV10 single point on a slab in our DFT code, with a search for lower electronic states, 6 runs (72 to 90 atoms): 93 to 269 s each on 16 vCPUs (AMD EPYC, Intel Xeon).", "optB88-vdW single point on a slab in our DFT code, with a search for lower electronic states, 6 runs (72 to 90 atoms): 28 to 107 s each on 16 vCPUs (AMD EPYC, Intel Xeon).", "RPBE single point on a slab in our DFT code, with a search for lower electronic states, 6 runs (72 to 90 atoms): 21 to 107 s each on 16 vCPUs (AMD EPYC, Intel Xeon).", "rev-vdW-DF2 force constants of an adsorbate by finite differences in our DFT code, 5 runs (73 to 90 atoms): 65 to 157 s each on 16 vCPUs (AMD EPYC, Intel Xeon)."]}